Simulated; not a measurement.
{"title": "HBr splitting its H–Br bond, from starts over Al and O, on hydroxylated α-Al₂O₃(1-102), with 4.1 terminal OH and 4.1 bridging OH per nm²", "sort": "an etchant's dissociation", "process": "chemical etching, by neutral molecules or atoms in a vacuum, with no ions, light or solvent", "equation": "the surface + HBr(g) → Br (on 1 Al) + H (on 1 O)", "notation": "A star marks an atom that is bound to the rest of the solid, a dot a dangling bond, and (g) one molecule or atom in the gas.", "surface": "hydroxylated α-Al₂O₃(1-102), with 4.1 terminal OH and 4.1 bridging OH per nm².", "molecules": ["HBr, hydrogen bromide"], "series": [{"series": "A molecule parts over two of the surface's atoms (the proton's relay: none; the surface: hydroxylated α-Al₂O₃(1-102), with 4.1 terminal OH and 4.1 bridging OH per nm²; the atoms to which its halves are drawn: Al and O)", "what_changes": "the etchant", "here": "HBr"}, {"series": "A molecule parts over two of the surface's atoms (the etchant: HBr; the proton's relay: none; the atoms to which its halves are drawn: a cation and O)", "what_changes": "the surface and its site", "here": "hydroxylated α-Al₂O₃(1-102), with 4.1 terminal OH and 4.1 bridging OH per nm²; Al and O"}], "method": {"slab": "The slab was cut from the bulk crystal, with 3 layers of five planes, of which the lowest is held. Water was split on it, at places that were sought with the learned potential PET-MAD and ranked in r²SCAN+rVV10. Its back has the same ending, which is held too. For this record DFT relaxed all but the 65 held atoms of the slab's 180 (Al₆₀H₂₀O₁₀₀), in a periodic cell of 10.80 by 11.29 Å at 87° (1.22 nm²) that is 27.5 Å high. The cell's sides and the held atoms' places were set beforehand, with our DFT code, another plane-wave PAW code.", "dft": "Plane-wave PAW DFT in VASP 6.6.1, with a cutoff of 500 eV, the Γ point alone, Gaussian smearing of 0.01 eV and a dipole correction. Each gas is one molecule in a box, at the same cutoff. The PAW datasets are VASP's Al, Br_GW, H_GW and O_GW_new, whose projectors are applied in real space on slabs. Structures were converged on r²SCAN+rVV10's own forces, to 0.03 eV/Å unless a doubt says otherwise, by our optimiser, in which a learned potential only chooses the next point. Each energy is then a single point from a fresh start, with its total moment held at a whole number. Where a closed shell on a slab had orbitals that polarise easily, or a narrow gap, a start with opposed moments was tried too, and a triplet if that won, if the gap was narrow or, in r²SCAN+rVV10, if one atom had filled and empty levels close together. A molecule with a small gap was tried at other total moments. Other methods began from r²SCAN+rVV10's moments, and on a slab kept an open shell's total. The lowest state is given, and that search can miss a lower one. The values in HSE06-D3(BJ), rev-vdW-DF2 and RPBE are such single points on r²SCAN+rVV10's structures, and not those methods' own minima or saddles. RPBE has no dispersion term, so can put a state that dispersion binds, as it does a large adsorbed molecule, far too high. Short launches in RPBE start each run, seed its spins, and print the charges of r²SCAN+rVV10's orbitals, which they then hold still. Their energies and forces, of which VASP can warn, aren't used. HSE06's exact exchange is on VASP's coarser grid (PRECFOCK = Fast), which by an estimate puts about 1% of such cases off by 0.02 to 0.05 eV, or over 10% of a small value.", "search": "Paths were searched with the potential PET-MAD (PET-MAD-S 1.6, learned from r²SCAN without spin), with D3(BJ) added. From 2 choices of reacting atoms it relaxed 128 poses with the bonds half made, tried to climb from 12 of them to saddles, and drove the bonds from 16 other starts, and found 16 paths, repeats included. The choices were of these sorts: over two bonded atoms; over two atoms that aren't bonded. One of the lowest paths was then tried in DFT. A lower path, or another reaction altogether, may exist. Any barrier between the gas and the path's start wasn't searched for in DFT. Beside those counts, a second search from 26 new starts, with another learned potential, offered DFT no further path.", "zero_point_terms": "They are harmonic, from the vibrations of 11 atoms at and around the reacting bonds, with all the others held. DFT's are from central differences of 0.03 Å, which soften the turning of an X–H, so that a free H₂'s or HF's reads up to about 200i cm⁻¹. "}, "known_errors": ["This sort of step hasn't been checked against measurements. Where 17 saddles from the same search were set against experiments, mostly for small molecules on silicon and metals, r²SCAN+rVV10's energy from the gas was off by 0.38 eV on average (70% of their mean size), and too low in 16. These checks, and any counts of repeated searches, are from calculations in our DFT code, another code. The quickest 26 of 28 steps that were searched afresh in both codes had the same sort of outcome, though in one a search found only a part of the path. Their r²SCAN+rVV10 barriers and other energies differed by a mean 0.018 eV (under 2%), and by at most 0.05 eV but for two reaction energies (0.13 and 0.28 eV), whose searches probably found different products. The other 2 weren't compared.", "In a random 44 steps with a whole barrier, a harder search from another seed moved that by a mean 0.04 eV (3%), and lowered no highest saddle by over 0.05 eV, but in two it found only a barrier 0.3 or 0.5 eV (5 or 48%) higher. Of eight with a partial or stray path, it lowered one by 1.05 eV (75% of those barriers' mean). Of 11 with no barrier, it gave a saddle in one. ", "Energies are electronic ones, extrapolated to no smearing, with no zero-point, thermal or entropy terms and no spin–orbit coupling. They hold for this slab and coverage, and the slab's size wasn't varied for this case."], "reacting_bonds": {"mechanism_searched": "The molecule's Br is drawn towards Al, but may end elsewhere. Its H is drawn towards O, but may end elsewhere.", "site_and_mechanism": "over two bonded atoms", "bonds_to_break": ["Br181–H182"], "pairs_that_the_search_drew_together": ["Al146–Br181", "O156–H182"]}, "outcome": "No barrier was found along this path. DFT followed it downhill to the reacted state. It starts 0.33 eV below the reactants apart, with the gas's nearest atom 2.5 Å from one of the surface's.", "values": [{"quantity": "barrier from the path's start to its end", "definition": "No saddle was found, in r²SCAN+rVV10. The other methods didn't test that.", "eV": {"r²SCAN+rVV10": 0.0}}, {"quantity": "reaction energy", "definition": "The energy of the path's end less that of the reactants apart. It's negative where the step releases energy. The product is the minimum in which this path ends, and may not be the lowest.", "eV": {"r²SCAN+rVV10": -1.78, "HSE06-D3(BJ)": -1.84, "rev-vdW-DF2": -1.63, "RPBE": -0.92}, "agreement": "The slab's 3 methods with dispersion agree on the sign, and span 0.21 eV, or 12% of r²SCAN+rVV10's value. RPBE, without dispersion, has the same sign as r²SCAN+rVV10.", "zero_point_term_to_add_eV": {"r²SCAN+rVV10": 0.15}}], "notes": ["A separate search over sites and conformers found no product of this equation alone that lies more than 0.05 eV below this path's."], "states": {"about": "All of these are r²SCAN+rVV10's, unless a key names another method. An atom's number is its place in the cell, and a bonded neighbour is any atom within about 1.3 times the sum of the covalent radii, which at a saddle can be a mere contact. Energies count from the surface before the step, with any arriving gas far away. Stiff vibrations are the harmonic ones above 1300 cm⁻¹, of the atoms around the reacting bonds alone. A slab's gap and edges are those of the whole thin slab at its k-points, surface states and underside included, so they aren't the material's own. Where a molecule has no bound empty level, its LUMO is a state of its box. The dipole is the whole cell's, and is positive where its positive end is on top. Bader's charges are from VASP's smooth valence density, in basins that critic2 found, and in tests lay up to 0.23 e from those of our DFT code (about 6% of Si's, and 10% of H's). ", "in_order": [{"state": "the surface before the step", "is": "a minimum", "stiff_vibrations_per_cm": [2858], "bonded_neighbours_Å": {"Al146": "O156 1.77, O138 1.83, O116 1.85, O161 1.93, O143 1.93", "O156": "Al146 1.77, Al151 1.86, Al135 1.93"}, "bader_charges_e": {"Al146": 2.49, "O156": -1.65}, "gap_eV": {"r²SCAN+rVV10": 5.19, "HSE06-D3(BJ)": 6.15}, "band_edges_from_the_vacuum_eV": {"r²SCAN+rVV10": {"highest_filled": -6.53, "lowest_empty": -1.34}, "HSE06-D3(BJ)": {"highest_filled": -7.38, "lowest_empty": -1.23}}, "dipole_e_Å": 0.0}, {"state": "the arriving gas", "is": "a molecule of HBr", "lengths_Å": {"Br181–H182": 1.42}, "stiff_vibrations_per_cm": [2650], "bonded_neighbours_Å": {"Br181": "H182 1.42", "H182": "Br181 1.42"}, "bader_charges_e": {"Br181": -0.13, "H182": 0.13}, "homo_lumo_gap_eV": {"r²SCAN+rVV10": 6.77, "HSE06-D3(BJ)": 7.31}}, {"state": "the path's start", "is": "no minimum, but the point from which DFT's free relaxation began, as the potential's search placed it", "energy_eV": -0.33, "lengths_Å": {"Br181–H182": 1.43, "Al146–Br181": 4.36, "O156–H182": 2.54}}, {"state": "the path's end", "is": "a minimum", "energy_eV": -1.78, "lengths_Å": {"Br181–H182": 2.37, "Al146–Br181": 4.79, "O156–H182": 0.98}, "stiff_vibrations_per_cm": [2768, 3382], "bonded_neighbours_Å": {"Al146": "O138 1.81, O116 1.83, O156 1.86, O143 1.86, O161 1.92", "O156": "H182 0.98, Al146 1.86, Al151 2.05, Al135 2.18", "Br181": "Al150 2.49", "H182": "O156 0.98"}, "bader_charges_e": {"Al146": 2.5, "O156": -1.53, "Br181": -0.76, "H182": 0.65, "sum over the atoms from the gas": -0.11}, "gap_eV": {"r²SCAN+rVV10": 4.77, "HSE06-D3(BJ)": 5.54}, "dipole_e_Å": -0.34, "other_bonds_since_the_reactants": "Al150–Br181 formed"}]}, "structures": {"about": "Positions in Å of the reacting groups and the atoms that hold them, with the vacuum along +z. The minima and saddles are r²SCAN+rVV10's. The slab is periodic in its plane, so two bonded atoms may be printed a cell apart.", "the path's start": "O116 7.18 9.92 15.00; Al135 6.13 11.42 15.44; O138 9.55 10.81 16.12; O143 8.80 8.33 16.17; Al146 8.00 10.02 16.66; Al150 3.80 12.28 16.67; Al151 7.14 13.31 16.99; O156 7.07 11.45 17.15; O161 6.60 8.80 17.21; Br181 7.74 10.92 20.92; H182 7.10 10.91 19.64", "the path's end": "O116 7.16 9.95 15.04; Al135 6.06 11.43 15.39; O138 9.52 10.81 16.14; O143 8.79 8.32 16.16; Al146 8.02 9.94 16.65; Al150 3.83 12.27 16.94; Al151 7.18 13.46 16.92; O156 7.12 11.44 17.29; O161 6.58 8.83 17.27; Br181 4.60 12.01 19.29; H182 6.46 11.29 18.00"}, "run_times": ["search for the step's paths with the learned potential PET-MAD and D3(BJ) (182 atoms): 2,685 s on 16 vCPUs (AMD EPYC).", "starts for a second search with the learned potential PET-MAD and D3(BJ) (182 atoms): 502 s on 8 vCPUs (AMD EPYC).", "searches for saddles and their ends with a learned potential, and not DFT (182 atoms): 27 s on one shared H100.", "r²SCAN+rVV10 relaxation in VASP, with the learned potential PET-MAD choosing the steps, 4 runs (180 to 182 atoms): 497 to 589 s each on 32 vCPUs (AMD EPYC, Intel Xeon).", "r²SCAN+rVV10 single point in VASP, after a rough start in RPBE, 6 runs (180 to 182 atoms): 278 to 646 s each on 32 vCPUs (AMD EPYC, Intel Xeon).", "r²SCAN+rVV10 relaxation of a molecule in VASP, with the learned potential PET-MAD choosing the steps (2 atoms): 61 s on 8 vCPUs (AMD EPYC).", "r²SCAN+rVV10 single point of a molecule in VASP, after a rough start in RPBE (2 atoms): 95 s on 8 vCPUs (AMD EPYC).", "r²SCAN+rVV10 search for saddles and their ends in VASP, with the learned potential PET-MAD choosing the steps (182 atoms): 2,518 s on 32 vCPUs (AMD EPYC).", "search for the lowest product with the learned potential PET-MAD and D3(BJ) (182 atoms): 923 s on 16 vCPUs (AMD EPYC).", "rev-vdW-DF2 single point of a molecule in VASP, after a rough start in RPBE (2 atoms): 32 s on 8 vCPUs (AMD EPYC).", "RPBE single point of a molecule in VASP, after a rough start in RPBE (2 atoms): 15 s on 8 vCPUs (AMD EPYC).", "HSE06-D3(BJ) single point of a molecule in VASP, after a rough start in RPBE (2 atoms): 23 s on 8 vCPUs (AMD EPYC).", "rev-vdW-DF2 single point in VASP, after a rough start in RPBE, 2 runs (180 to 182 atoms): 345 to 492 s each on 16 vCPUs (AMD EPYC).", "RPBE single point in VASP, after a rough start in RPBE, 2 runs (180 to 182 atoms): 196 to 283 s each on 16 vCPUs (AMD EPYC).", "HSE06-D3(BJ) single point in VASP, after a rough start in RPBE, 2 runs (180 to 182 atoms): 509 to 619 s each on 32 vCPUs (AMD EPYC, Intel Xeon).", "r²SCAN+rVV10 force constants by finite differences in VASP, 2 runs (180 to 182 atoms): 5,895 to 7,417 s each on 32 vCPUs (AMD EPYC, Intel Xeon).", "r²SCAN+rVV10 force constants by finite differences in VASP (2 atoms): 238 s on 8 vCPUs (AMD EPYC)."]}